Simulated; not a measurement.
{"material": "amorphous Si₇₁Ca₂₉ oxide", "nominal_atomic_percent": {"Ca": 10.7, "O": 63.1, "Si": 26.2}, "how_its_cells_were_made": "The learned potential PET-MAD-S 1.6 cooled 6 melts of about 99 atoms (starting temperature 3900 to 4400 K) at 85 to 96 K/ps, with its pressure corrected to DFT's, to 45% of their starting temperature, and then to 300 K in a few ps. VASP, in r²SCAN+rVV10 without spin, then relaxed each glass's atoms and volume at 0 K. Springs kept the hot anions from pairing. So fast a quench leaves more disorder than a real glass has, and the composition may really crystallise or unmix.", "cell": "Number 4 of 6. One cell's values scatter about the glass's.", "atoms_in_the_cell": {"Ca": 11, "O": 63, "Si": 26}, "structure": {"method": "A learned potential's quench, last relaxed in r²SCAN+rVV10 by our DFT code.", "cubic_cell_side_angstrom": 11.281, "positions_angstrom": {"Ca": [[8.6, 3.75, 3.57], [2.8, 10.93, 3.7], [10.98, 10.87, 0.32], [5.64, 6.93, 6.8], [9.38, 7.53, 1.84], [2.57, 4.82, 8.73], [8.87, 6.31, 7.03], [7.54, 3.8, 9.51], [2.7, 3.87, 5.82], [10.88, 3.97, 0.41], [1.09, 1.93, 2.4]], "O": [[6.87, 8.1, 3.1], [9.7, 2.67, 7.59], [8.91, 5.46, 9.21], [1.73, 8.05, 7.81], [7.43, 10.69, 5.18], [5.14, 9.94, 4.17], [3.13, 6.07, 6.73], [2.99, 0.76, 1.71], [5.19, 3.51, 5.34], [4.21, 7.79, 3.25], [10.01, 5.98, 0.36], [5.53, 1.11, 4.52], [1.38, 3.82, 10.26], [4.0, 10.64, 10.92], [0.4, 1.5, 6.32], [8.87, 2.92, 11.03], [0.96, 3.86, 7.28], [9.95, 2.64, 2.14], [0.62, 10.45, 7.67], [10.5, 7.51, 9.49], [5.13, 3.06, 2.74], [1.51, 6.9, 10.46], [10.86, 8.54, 3.63], [8.29, 5.97, 3.21], [9.57, 10.92, 3.79], [0.61, 10.83, 2.49], [2.94, 1.64, 10.42], [4.15, 3.34, 7.65], [3.09, 2.24, 4.24], [7.47, 7.25, 5.55], [3.91, 8.54, 6.47], [3.66, 5.52, 10.9], [5.06, 5.88, 1.74], [11.01, 8.57, 0.62], [8.63, 1.77, 5.22], [5.27, 9.58, 1.61], [9.75, 10.99, 6.41], [0.55, 1.68, 0.23], [2.99, 11.01, 5.84], [7.41, 2.37, 1.85], [0.6, 10.52, 4.99], [1.09, 9.44, 9.95], [8.23, 7.6, 10.8], [6.22, 4.95, 7.55], [10.58, 7.02, 5.87], [3.64, 8.11, 0.15], [6.99, 2.59, 7.21], [3.18, 10.16, 8.35], [6.13, 6.19, 10.51], [7.03, 7.58, 8.39], [3.14, 5.36, 3.66], [2.19, 6.58, 1.66], [5.93, 8.85, 10.45], [5.73, 5.96, 4.23], [5.82, 3.88, 0.26], [1.25, 4.12, 2.15], [0.62, 1.75, 8.89], [9.05, 0.41, 0.83], [0.52, 6.11, 3.65], [8.58, 4.27, 5.78], [1.74, 7.85, 5.13], [5.23, 1.44, 0.54], [5.39, 10.68, 6.73]], "Si": [[11.02, 10.18, 3.65], [3.72, 0.82, 0.31], [8.48, 2.85, 6.49], [5.89, 2.63, 1.37], [4.49, 6.19, 3.22], [6.83, 7.6, 9.94], [0.22, 7.37, 4.68], [4.67, 2.45, 4.19], [0.1, 2.55, 7.57], [0.34, 8.07, 10.52], [3.84, 10.18, 6.85], [1.41, 2.22, 10.26], [5.59, 3.59, 6.98], [5.19, 5.38, 0.22], [5.44, 8.85, 3.02], [2.75, 6.78, 0.19], [8.88, 1.96, 1.06], [9.41, 6.54, 10.26], [1.72, 5.48, 2.76], [7.21, 6.77, 4.08], [0.09, 11.19, 6.38], [2.57, 7.55, 6.5], [5.86, 10.98, 5.21], [8.84, 0.14, 5.15], [4.72, 9.31, 0.11], [1.69, 9.55, 8.44]]}}, "density": {"method": "The volume that VASP's r²SCAN+rVV10 gave after the learned potential's quench.", "known_error": "It was 4% from the measured density (root mean square) in 45 oxide glasses and dense films.", "g_per_cm3": 2.52}, "thermal_conductivity": {"method": "Calculated by the harmonic theory of Allen and Feldman, in r²SCAN+rVV10 without spin, by our plane-wave PAW DFT code. That relaxed the cell's atoms again at its volume, to 0.003 eV/Å, and found its force constants by perturbation theory, at 500 eV and Γ. They were interpolated to 4×4×4 wavevectors, with the long-ranged forces of the Born charges. A mode's diffusivity sums its couplings to the others by the heat flux, and we gave that sum's delta function a Gaussian's standard deviation of 1.4 meV, which is four spacings of the lower half of the modes. The modes have Bose–Einstein statistics, and the structure is frozen at every temperature. Anharmonicity, the long free paths of sound waves, any electrons' heat and a film's interfaces are left out.", "known_error": "It usually reads low, and it failed its check on films. For about 55 bulk oxide glasses at room temperature, it gave a median 0.8 of the measured value, and 0.65 to 1.1 for eight in ten. About a quarter of those were measured as diffusivities, which we multiplied by our own heat capacities. For 19 oxide and nitride films the median was 0.8 too, but that range was 0.5 to 1.6, and it predicted the changes between one laboratory's films no better than assuming none. In–Zn and In–Ga–Zn oxides read 0.45 to 0.75, and no oxide of Hf or Zr could be checked. Other temperatures are nearly unchecked, and the cold values can be much lower still, as Si₃N₄'s was at 100 K.", "at_300_k_w_per_m_k": 0.755, "along_x_y_and_z_at_300_k_w_per_m_k": [0.922, 0.706, 0.637], "by_temperature_w_per_m_k": {"100 K": 0.403, "150 K": 0.543, "200 K": 0.638, "250 K": 0.705, "300 K": 0.755, "400 K": 0.823, "500 K": 0.866, "600 K": 0.894}}, "dielectric_response": {"method": "Perturbation theory in r²SCAN+rVV10 by our DFT code, on a shifted 2×2×2 mesh, with the ions' part from the harmonic modes at Γ. One soft mode can dominate that part in a cell.", "known_error": "These weren't themselves checked against measurements. In 356 oxide cells both constants were a median 2% above those of a method in VASP, whose static constant erred by about 25% against measured oxides. That one was 1.6 to 1.8 times too high for five of nine films with much La or Zr, and only 0.4 to 0.6 of the four highest measured constants, those of Nb₂O₅, SrTa₂O₆, LaLuO₃ and a bismuth borate.", "electronic_dielectric_constant": 2.42, "static_dielectric_constant": 6.33, "mean_born_charges_e": {"Ca": 2.32, "O": -1.69, "Si": 3.11}}, "run_times": ["r²SCAN+rVV10 relaxation, perturbation theory with a field and Allen–Feldman sums in our DFT code (100 atoms): 480 s on 16 vCPUs (AMD EPYC)."]}